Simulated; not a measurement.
{"formula": "Fe4TeSe3", "space_group": "Amm2", "property": "magnetic ordering temperature, exchange couplings and magnons", "method": {"name": "r²SCAN linear response, with a classical Monte Carlo", "program": "The DFT code and UppASD 6.0.2", "known_error": "On insulators it came within a fifth of the measured ordering temperature for 10 of 16 in our first test, but within a quarter for only 3 of 11 in a second, where it gave 0.5 to 5 times the measured one."}, "notes": ["The spins are turned slightly, with all the electrons free to relax, and the energy is mapped on E = −Σ J e·e over pairs of unit vectors, so a positive J favours parallel spins.", "The response is on a k-mesh of 84 points, with 172 empty bands and a smearing of 0.05 eV.", "The Curie–Weiss temperature is much rougher than an ordering temperature, and can have the wrong sign where couplings compete.", "With the same couplings, quantum spins S would have mean-field and Curie–Weiss temperatures (S + 1)/S times as large as these classical ones.", "For Cr, Mn, Fe and Ni, r²SCAN's couplings are about 1.1 to 1.7 times too strong (judging by Alaei et al., arXiv:2504.15764). Classical spins order too low, which partly hides that in the temperature.", "An element's sites are numbered as they come in the structure.", "The values leave out spin–orbit coupling.", "The remaining notes are on the crystal's structure and ground state.", "In square sheets of Fe in tetrahedra, r²SCAN gives moments that are too large, and often a gap. Real crystals with such sheets are mostly metals, with smaller moments or, as in FeSe and LiFeAs, no magnetic order.", "r²SCAN+rVV10 can choose the wrong magnetic order, or give one to a crystal that really has none."], "caution": "Some of these results are doubtful; see the notes after them.", "values": {"neel_temperature_K": null}, "structure": {"cell": {"a": 3.939, "b": 7.865, "c": 11.463}, "sites": [["Fe", "2a", 0, 0, -0.0022], ["Fe", "2a", 0, 0, 0.5], ["Fe", "4e", 0.5, 0.2519, 0.4993], ["Te", "2b", 0.5, 0, 0.3523], ["Se", "2b", 0.5, 0, 0.8735], ["Se", "4d", 0, 0.2496, 0.6232]], "relaxed_in": "r²SCAN+rVV10", "starting_structure": "a calculated one from the Materials Project"}, "ground_state": {"method": "r²SCAN+rVV10", "program": "dft", "energy_above_hull_meV_per_atom": 3, "magnetic_order": "antiferromagnetic"}, "notes_on_the_results": {"notes": ["None of the figures below is given as a value, since r²SCAN gives its sheets of Fe a gap and moments that are probably false, and with those it orders FeTe at ten times its measured temperature.", "In this calculation it is an insulator. Its spins are Fe1 3.35, Fe2 3.31 and Fe3 3.33 μB, with what they induce around them.", "The chief couplings in meV, each with the first atom's number of such neighbours and how their spins lie: Fe1–Fe3 −91.3 (2 at 2.77 Å, opposed), +27.2 (2 at 2.77 Å, parallel); Fe2–Fe3 −99.2 (2 at 2.79 Å, opposed), +30.9 (2 at 2.79 Å, parallel); Fe3–Fe3 −29.1 (1 at 3.90 Å, opposed), −25.2 (2 at 3.94 Å, opposed), −0.6 to −0.1 (8 at 7.99 Å, opposed); Fe1–Fe2 −25.1 (2 at 3.93 Å, opposed); Fe1–Fe1 −28.4 (2 at 3.94 Å, opposed); Fe2–Fe2 −24.2 (2 at 3.94 Å, opposed). They are chosen by strength, number and nearness, and the strongest left out is Fe3–Fe3 −23.4 (1 at 3.96 Å, opposed).", "All of one atom's couplings add up to: Fe1 +369, Fe2 +380, Fe3 +375 meV. In such a sum each counts as positive where it favours this order. The model fades them out between 7 and 14 Å, and each sum is of the faded ones, though the chief couplings are given whole. Pairs that the crystal's symmetry relates have different couplings in this order, which no Heisenberg model on a rigid lattice would give. One cause may be that the order strains the cell, so that the pairs' lengths differ from those listed by up to 0.11 Å. The couplings are therefore averaged for all but the magnons, and then add up to: Fe1 +114, Fe2 +105, Fe3 +110 meV. In the model, parallel spins lie 173 meV per spin above this order, with the structure held.", "This order isn't quite stable in the model, but cooling it in UppASD finds nothing that is lower by a thousandth of its energy.", "In a classical Monte Carlo (UppASD) it orders at 210 K, against 425 K in mean field. In one direction its order has next to no stiffness, since its layers or chains are hardly coupled or since couplings cancel, and a lone layer or chain of such spins never quite orders. So the Monte Carlo's figure is only an estimate: the temperature at which the order spreads across the finite sample that was simulated, or across one of its layers. Whether and where the real crystal orders would depend on its anisotropy and on quantum fluctuations, which are left out. Couplings that oppose this order cancel 39% of those that favour it. The Monte Carlo's figure is sensitive to errors in that share. The Curie–Weiss temperature is −917 K for these classical spins.", "Magnons, by UppASD's linear spin-wave theory without anisotropy: their band is 258 meV wide, and long waves travel at 85 km/s in the fastest direction and 14 in the slowest.", "The remaining notes are on the crystal's structure and ground state.", "In its magnetic order, a distortion strains the crystal by up to 2.8% and shifts atoms by up to 0.02 Å, which is averaged out in the structure that is given."]}, "run_times": {"this_property": ["r²SCAN single point (16 atoms, 45 k-points, spin-polarised, light settings): 24 s on 4 vCPUs (AMD EPYC).", "r²SCAN single point with exchange couplings (16 atoms, 84 k-points, spin-polarised): 23 min on 16 vCPUs (AMD EPYC).", "UppASD, classical Heisenberg Monte Carlo temperature scan with the model's ground state and spin waves (8 spins and 1,068 couplings per cell, supercells of some thousands of spins): 34 s on 16 vCPUs (AMD EPYC).", "Together these used 6.3 vCPU-hours."]}}